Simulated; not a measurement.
{"formula": "Ce2CoNi2", "space_group": "C2/m", "property": "relaxed structure and formation energy", "method": {"name": "r²SCAN", "program": "dft", "known_error": "On magnetic metals in our tests, it missed measured formation enthalpies by 0.08 eV per atom and volumes by 2% on average. Its competing phases and elements may have used any of our builds. Put on one zero, their energies agreed within 0.13 meV per atom in nine of ten, but about one magnetic run in fifty ended in another state."}, "notes": ["A learned potential took the relaxation's first steps, and DFT finished it. No distortion of lower symmetry was looked for, except any that an order of spins or orbitals brings, so the crystal may be unstable against one.", "The hull is built from a list of measured and predicted phases of these elements, in the same method. Most of those were relaxed by a learned potential and then loosely by DFT, which in a few left the potential's cell as it was.", "In our tests the cohesive energies of 22 transition metals missed by 0.4 eV per atom on average, and a compound carries its elements' errors in proportion.", "The states at the Fermi level are averaged over about 0.1 eV.", "Our list of phases has no other structure of this formula, so none was compared.", "r²SCAN leaves the 4f electron of trivalent Ce at the Fermi level, which can make an insulator a metal. A partly filled 4f shell has several states in r²SCAN, and a calculation can end in one that is up to 0.1 eV per atom above the lowest. r²SCAN puts the magnetic metals Cr, Fe and Co too low in energy beside many of their compounds, so one that has been made can seem unstable, most of all where that element is among its competing phases. In our tests, the formation energies of CoSb, Co₂P, Zr₂Co, HfCo₂, FeGe, FeSi and Cr₃Si lay about 0.1 to 0.2 eV per atom above measured ones, but those of Pt's alloys with Cr or Fe (CrPt₃, FePt, FePt₃ and Fe₃Pt) lay about as far below.", "r²SCAN can give a metal moments that are too large, or that the real one lacks, and can choose the wrong order."], "caution": "Some of these results are doubtful; see the notes after them.", "structure": {"cell": {"a": 8.382, "b": 4.512, "c": 4.821, "beta": 109.1}, "sites": [["Ce", "4i", 0.1779, 0, 0.699], ["Co", "2a", 0, 0, 0], ["Ni", "4i", 0.4708, 0, 0.7426]], "relaxed_in": "r²SCAN", "before_relaxation": {"source": "a calculated one from the Alexandria database", "space_group": "C2/m", "cell": {"a": 8.46, "b": 4.527, "c": 4.888, "beta": 111.2}, "sites": [["Ce", "4i", 0.1799, 0, 0.6966], ["Co", "2a", 0, 0, 0], ["Ni", "4i", 0.4825, 0, 0.7446]]}}, "values": {"formation_energy_eV_per_atom": -0.246, "energy_above_hull_meV_per_atom": 63, "cohesive_energy_eV_per_atom": 4.64, "band_gap_eV": 0.0, "states_at_fermi_level_per_eV_per_atom": 0.82, "unenhanced_sommerfeld_coefficient_mJ_per_K2_per_mol_of_atoms": 1.93, "density_g_per_cm3": 8.8, "volume_Å3_per_atom": 17.23, "magnetic_order": "ferrimagnetic", "kind_of_order_is_decided_in_this_method": false, "net_moment_μB_per_formula_unit": 0.11, "dimensions_of_bonding": 3, "is_polar": false, "nearest_neighbours_Å": {"Ni–Ni": 2.37, "Ce–Ni": 2.39, "Ce–Co": 2.4}, "neighbours": {"Ce": "6 Ni (1 at 2.39 and 5 at 2.90 to 3.28 Å), 4 Co (1 at 2.40, 1 at 3.21 and 2 at 3.45 Å) and 5 Ce (1 at 2.97, 2 at 3.43 and 2 at 3.56 Å)", "Co": "4 Ce (2 at 2.40 and 2 at 3.21 Å) and 4 Ni at 2.55 Å", "Ni": "2 Ni at 2.37 and 2.54 Å, 6 Ce (1 at 2.39 and 5 at 2.90 to 3.28 Å) and 2 Co at 2.55 Å"}, "lowest_mixture_of_other_formulas": [{"formula": "CeNi", "space_group": "Fd-3m", "share_of_atoms": 0.8, "formation_energy_eV_per_atom": -0.386, "structure_is_from": "Alexandria"}, {"formula": "Co", "share_of_atoms": 0.2}], "energy_above_that_mixture_meV_per_atom": 63}, "notes_on_the_results": {"notes": ["The formation energy is relative to fcc Ce, ferromagnetic fcc Co (lower in r²SCAN than its usual form) and ferromagnetic fcc Ni.", "The relaxed crystal is itself among the listed phases, one from Alexandria.", "The magnetic order is undecided, since the lowest states are too close to rank with confidence."]}, "run_times": {"relaxation_and_ground_state": ["The learned potential PET-OMat, first guess at the structure, which DFT may not use (5 atoms): 12 s on 4 vCPUs (AMD EPYC).", "r²SCAN single point (5 atoms, 100 k-points, spin-polarised): 18 s on 4 vCPUs (Intel Xeon 6975P-C).", "r²SCAN single point, 3 runs (spin-polarised, light settings): from 43 s to 1.7 min (both of those: 10 atoms, 192 k-points) on 16 vCPUs (AMD EPYC), summing to 3.6 min.", "r²SCAN relaxation, 2 runs (5 atoms, 480 k-points, spin-polarised, 8 steps): 29 to 91 s each on 4 vCPUs.", "r²SCAN relaxation (10 atoms, 540 k-points, spin-polarised, 5 steps): 6 s on one H100 GPU.", "r²SCAN single point, 8 runs: from 5 s (5 atoms, 384 k-points, light settings) to 83 s (10 atoms, 540 k-points, spin-polarised) on 4 vCPUs, summing to 3.3 min.", "r²SCAN single point, 4 runs (spin-polarised, light settings): from 4 s (10 atoms, 192 k-points) to 14 s (20 atoms, 120 k-points) on 16 vCPUs (AMD EPYC), summing to 29 s.", "r²SCAN single point with band energies, 2 runs (5 atoms, 1,080 k-points, bands at 357 k-points, spin-polarised): 51 s to 1.8 min each on 4 vCPUs (Intel Xeon).", "Together these used 99 vCPU-minutes and 6 s of an H100."]}}